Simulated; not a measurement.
{"formula": "In2GeF6", "space_group": "Fm-3m", "property": "spin–orbit splittings at the band edges", "method": {"name": "r²SCAN with spin–orbit coupling", "program": "dft", "known_error": "In our tests on 11 semiconductors with no atom heavier than tellurium, r²SCAN's split-off energies were typically 5% under the measured ones (in Carrier and Wei, arXiv:cond-mat/0403409), while its gaps are usually too narrow, and its spin splittings have had only one test against measurement (Sakano et al., arXiv:1205.3005)."}, "notes": ["The bands, and so the gap, were made self-consistent with spin–orbit coupling, with no atom moved.", "The crystal has an inversion, which with time reversal keeps every level twofold, so no band's spins are split.", "The remaining notes are on the crystal's structure and ground state.", "The gap of a halide in r²SCAN is typically 25 to 35% too narrow, by our tests."], "caution": "The crystal's structure or ground state is in some doubt; see the notes after the results.", "structure": {"cell": {"a": 8.518}, "sites": [["In", "8c", 0.25, 0.25, 0.25], ["Ge", "4a", 0, 0, 0], ["F", "24e", 0.2122, 0, 0]], "relaxed_in": "r²SCAN", "starting_structure": "a calculated one from the Alexandria database"}, "values": {"r²SCAN_gap_without_the_coupling_eV": 3.88, "r²SCAN_gap_with_the_coupling_eV": 3.86, "valence_top_at": "X", "conduction_bottom_at": "X", "valence_spin_splitting_meV": 0, "valence_spin_splitting_coefficient_α_eV_Å": 0, "conduction_spin_splitting_meV": 0, "conduction_spin_splitting_coefficient_α_eV_Å": 0}, "ground_state": {"method": "r²SCAN", "program": "dft", "energy_above_hull_meV_per_atom": 171, "magnetic_order": "none"}, "notes_on_the_results": {"notes": ["Without the coupling, neither edge is a threefold level that lies clear of the other bands, so no split-off energy is given.", "The remaining notes are on the crystal's structure and ground state.", "Another structure of this formula, one built by analogy with a form of Tl₂GeF₆, in space group P-3m1, lies 8 meV per atom below the crystal."]}, "run_times": {"this_property": ["r²SCAN+SOC single point with band energies (9 atoms, 4×4×4 k-mesh, with a search for the band edges over many further k-points): 6 s on 16 vCPUs (AMD EPYC)."]}}